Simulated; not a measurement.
{"formula": "Bi4Cu3V2O14", "space_group": "P-1", "property": "infrared spectrum", "method": {"name": "r²SCAN, from the harmonic vibrations at Γ and the Born charges, with those charges from Berry phases, and with the electronic permittivity in HSE06", "program": "dft", "known_error": "In our tests of r²SCAN on 200 measured infrared and Raman lines of 41 crystals, half of the frequencies were within 1.6% and nine in ten within 7%, soft ones worst, but no intensity was compared with a measurement; none of those tests was on a magnet."}, "notes": ["In our tests HSE06's electronic permittivity was 5% below the measured one in MnO, and 7 to 25% below PBEsol+U's in four oxides.", "By symmetry, the optical modes are 33Ag, seen in Raman spectra alone; and 33Au, seen in infrared spectra alone.", "Only a few kinds of bond are examined in naming a mode's motion, so it may also stretch others.", "The lines are at their harmonic, transverse frequencies, and a negative one is imaginary. Stability away from Γ wasn't calculated. Intensities are areas, averaged over directions and for a mole of the formula as it's written. A relative one has the largest as 100, and is null where symmetry forbids the line. Only the main shares of the kinetic energy are given.", "The values leave out spin–orbit coupling.", "The remaining notes are on the crystal's structure and ground state.", "r²SCAN can choose the wrong magnetic order, or give one to a crystal that really has none."], "caution": "Some of these results are doubtful; see the notes after them.", "structure": {"cell": {"a": 5.307, "b": 7.96, "c": 8.068, "alpha": 74.55, "beta": 89.72, "gamma": 70.67}, "sites": [["Bi", "2i", 0.1118, 0.7945, 0.6987], ["Bi", "2i", 0.4333, 0.1543, 0.639], ["Cu", "1a", 0, 0, 0], ["Cu", "2i", 0.3605, 0.2225, 0.0202], ["V", "2i", 0.255, 0.5722, 0.2487], ["O", "2i", 0.0082, 0.3431, 0.9035], ["O", "2i", 0.194, 0.6847, 0.4058], ["O", "2i", 0.2201, 0.0463, 0.1661], ["O", "2i", 0.2474, 0.9989, 0.5045], ["O", "2i", 0.2922, 0.9251, 0.8581], ["O", "2i", 0.3374, 0.3346, 0.3334], ["O", "2i", 0.4715, 0.3904, 0.8456]], "relaxed_in": "r²SCAN", "starting_structure": "a measured one from the Crystallography Open Database"}, "values": {"infrared_active_lines": 33, "strongest_line_cm-1": 813, "its_intensity_km_per_mol": 3061, "total_intensity_km_per_mol": 21070, "highest_polar_longitudinal_frequency_cm-1": 944, "lines": [{"frequency_cm-1": -24, "symmetry": "Au", "relative_intensity": 14, "raman_active": false, "kinetic_energy": "O 75%, Bi 19%", "motion": "turns VO₄ groups"}, {"frequency_cm-1": 38, "symmetry": "Ag", "relative_intensity": null, "raman_active": true, "kinetic_energy": "Bi 74%, O 17%"}, {"frequency_cm-1": 52, "symmetry": "Au", "relative_intensity": 14, "raman_active": false, "kinetic_energy": "O 37%, Bi 31%, V 17%"}, {"frequency_cm-1": 54, "symmetry": "Ag", "relative_intensity": null, "raman_active": true, "kinetic_energy": "Bi 75%"}, {"frequency_cm-1": 54, "symmetry": "Ag", "relative_intensity": null, "raman_active": true, "kinetic_energy": "O 54%, Bi 37%"}, {"frequency_cm-1": 73, "symmetry": "Ag", "relative_intensity": null, "raman_active": true, "kinetic_energy": "O 45%, Bi 35%"}, {"frequency_cm-1": 80, "symmetry": "Au", "relative_intensity": 3, "raman_active": false, "kinetic_energy": "Bi 57%, O 31%"}, {"frequency_cm-1": 85, "symmetry": "Ag", "relative_intensity": null, "raman_active": true, "kinetic_energy": "Bi 72%"}, {"frequency_cm-1": 86, "symmetry": "Au", "relative_intensity": 4, "raman_active": false, "kinetic_energy": "Bi 43%, O 26%, Cu 25%"}, {"frequency_cm-1": 94, "symmetry": "Ag", "relative_intensity": null, "raman_active": true, "kinetic_energy": "O 49%, Bi 33%"}, {"frequency_cm-1": 103, "symmetry": "Au", "relative_intensity": 3, "raman_active": false, "kinetic_energy": "Bi 48%, Cu 25%, O 19%"}, {"frequency_cm-1": 108, "symmetry": "Ag", "relative_intensity": null, "raman_active": true, "kinetic_energy": "O 39%, Bi 35%, Cu 18%"}, {"frequency_cm-1": 110, "symmetry": "Au", "relative_intensity": 13, "raman_active": false, "kinetic_energy": "Bi 58%, O 31%"}, {"frequency_cm-1": 116, "symmetry": "Au", "relative_intensity": 3, "raman_active": false, "kinetic_energy": "Bi 52%, O 30%, Cu 16%"}, {"frequency_cm-1": 118, "symmetry": "Ag", "relative_intensity": null, "raman_active": true, "kinetic_energy": "Bi 49%, O 25%, Cu 17%"}, {"frequency_cm-1": 128, "symmetry": "Au", "relative_intensity": 8, "raman_active": false, "kinetic_energy": "O 49%, Cu 25%, Bi 16%"}, {"frequency_cm-1": 130, "symmetry": "Ag", "relative_intensity": null, "raman_active": true, "kinetic_energy": "Bi 51%, O 43%"}, {"frequency_cm-1": 144, "symmetry": "Au", "relative_intensity": 9, "raman_active": false, "kinetic_energy": "Bi 37%, O 32%, Cu 16%"}, {"frequency_cm-1": 151, "symmetry": "Ag", "relative_intensity": null, "raman_active": true, "kinetic_energy": "O 49%, V 23%"}, {"frequency_cm-1": 157, "symmetry": "Au", "relative_intensity": 1, "raman_active": false, "kinetic_energy": "Cu 79%, O 17%"}, {"frequency_cm-1": 158, "symmetry": "Ag", "relative_intensity": null, "raman_active": true, "kinetic_energy": "Cu 58%, O 22%"}, {"frequency_cm-1": 163, "symmetry": "Ag", "relative_intensity": null, "raman_active": true, "kinetic_energy": "Bi 66%, O 28%"}, {"frequency_cm-1": 165, "symmetry": "Au", "relative_intensity": 8, "raman_active": false, "kinetic_energy": "O 59%, Cu 26%"}, {"frequency_cm-1": 170, "symmetry": "Au", "relative_intensity": 7, "raman_active": false, "kinetic_energy": "O 49%, Cu 39%"}, {"frequency_cm-1": 172, "symmetry": "Ag", "relative_intensity": null, "raman_active": true, "kinetic_energy": "O 48%, Bi 42%"}, {"frequency_cm-1": 212, "symmetry": "Ag", "relative_intensity": null, "raman_active": true, "kinetic_energy": "O 50%, Cu 47%"}, {"frequency_cm-1": 229, "symmetry": "Au", "relative_intensity": 14, "raman_active": false, "kinetic_energy": "Cu 64%, O 23%"}, {"frequency_cm-1": 265, "symmetry": "Au", "relative_intensity": 19, "raman_active": false, "kinetic_energy": "Cu 56%, O 37%"}, {"frequency_cm-1": 278, "symmetry": "Au", "relative_intensity": 11, "raman_active": false, "kinetic_energy": "O 66%, Cu 26%"}, {"frequency_cm-1": 290, "symmetry": "Ag", "relative_intensity": null, "raman_active": true, "kinetic_energy": "O 77%, Cu 16%"}, {"frequency_cm-1": 290, "symmetry": "Au", "relative_intensity": 7, "raman_active": false, "kinetic_energy": "O 67%, Cu 28%"}, {"frequency_cm-1": 291, "symmetry": "Au", "relative_intensity": 3, "raman_active": false, "kinetic_energy": "O 94%", "motion": "bends VO₄ groups"}, {"frequency_cm-1": 294, "symmetry": "Ag", "relative_intensity": null, "raman_active": true, "kinetic_energy": "O 87%", "motion": "bends VO₄ groups"}, {"frequency_cm-1": 298, "symmetry": "Ag", "relative_intensity": null, "raman_active": true, "kinetic_energy": "O 72%, Cu 21%"}, {"frequency_cm-1": 311, "symmetry": "Ag", "relative_intensity": null, "raman_active": true, "kinetic_energy": "O 95%"}, {"frequency_cm-1": 318, "symmetry": "Au", "relative_intensity": 0, "raman_active": false, "kinetic_energy": "O 83%", "motion": "bends VO₄ groups"}, {"frequency_cm-1": 329, "symmetry": "Ag", "relative_intensity": null, "raman_active": true, "kinetic_energy": "O 88%", "motion": "bends VO₄ groups"}, {"frequency_cm-1": 336, "symmetry": "Au", "relative_intensity": 9, "raman_active": false, "kinetic_energy": "O 86%"}, {"frequency_cm-1": 358, "symmetry": "Au", "relative_intensity": 3, "raman_active": false, "kinetic_energy": "O 72%, V 24%", "motion": "bends VO₄ groups"}, {"frequency_cm-1": 359, "symmetry": "Ag", "relative_intensity": null, "raman_active": true, "kinetic_energy": "O 79%", "motion": "bends VO₄ groups"}, {"frequency_cm-1": 364, "symmetry": "Au", "relative_intensity": 11, "raman_active": false, "kinetic_energy": "O 68%, Cu 18%"}, {"frequency_cm-1": 368, "symmetry": "Ag", "relative_intensity": null, "raman_active": true, "kinetic_energy": "O 73%, V 26%", "motion": "bends VO₄ groups"}, {"frequency_cm-1": 376, "symmetry": "Ag", "relative_intensity": null, "raman_active": true, "kinetic_energy": "O 88%", "motion": "bends VO₄ groups"}, {"frequency_cm-1": 378, "symmetry": "Au", "relative_intensity": 44, "raman_active": false, "kinetic_energy": "O 77%"}, {"frequency_cm-1": 390, "symmetry": "Au", "relative_intensity": 10, "raman_active": false, "kinetic_energy": "O 84%", "motion": "bends VO₄ groups"}, {"frequency_cm-1": 405, "symmetry": "Ag", "relative_intensity": null, "raman_active": true, "kinetic_energy": "O 96%"}, {"frequency_cm-1": 414, "symmetry": "Au", "relative_intensity": 47, "raman_active": false, "kinetic_energy": "O 95%"}, {"frequency_cm-1": 430, "symmetry": "Ag", "relative_intensity": null, "raman_active": true, "kinetic_energy": "O 76%, Cu 15%", "motion": "stretches Cu–O"}, {"frequency_cm-1": 443, "symmetry": "Ag", "relative_intensity": null, "raman_active": true, "kinetic_energy": "O 91%"}, {"frequency_cm-1": 449, "symmetry": "Au", "relative_intensity": 27, "raman_active": false, "kinetic_energy": "O 90%"}, {"frequency_cm-1": 463, "symmetry": "Au", "relative_intensity": 29, "raman_active": false, "kinetic_energy": "O 73%, Cu 22%", "motion": "stretches Cu–O"}, {"frequency_cm-1": 473, "symmetry": "Ag", "relative_intensity": null, "raman_active": true, "kinetic_energy": "O 90%"}, {"frequency_cm-1": 483, "symmetry": "Au", "relative_intensity": 64, "raman_active": false, "kinetic_energy": "O 88%"}, {"frequency_cm-1": 523, "symmetry": "Ag", "relative_intensity": null, "raman_active": true, "kinetic_energy": "O 95%", "motion": "stretches Cu–O"}, {"frequency_cm-1": 539, "symmetry": "Ag", "relative_intensity": null, "raman_active": true, "kinetic_energy": "O 97%"}, {"frequency_cm-1": 558, "symmetry": "Au", "relative_intensity": 5, "raman_active": false, "kinetic_energy": "O 93%", "motion": "stretches Cu–O"}, {"frequency_cm-1": 577, "symmetry": "Au", "relative_intensity": 2, "raman_active": false, "kinetic_energy": "O 94%", "motion": "stretches Cu–O"}, {"frequency_cm-1": 582, "symmetry": "Ag", "relative_intensity": null, "raman_active": true, "kinetic_energy": "O 96%", "motion": "stretches Cu–O"}, {"frequency_cm-1": 761, "symmetry": "Ag", "relative_intensity": null, "raman_active": true, "kinetic_energy": "O 66%, V 34%", "motion": "stretches V–O antisymmetrically"}, {"frequency_cm-1": 787, "symmetry": "Au", "relative_intensity": 91, "raman_active": false, "kinetic_energy": "O 73%, V 26%", "motion": "stretches V–O antisymmetrically"}, {"frequency_cm-1": 803, "symmetry": "Au", "relative_intensity": 71, "raman_active": false, "kinetic_energy": "O 70%, V 30%", "motion": "stretches V–O antisymmetrically"}, {"frequency_cm-1": 808, "symmetry": "Ag", "relative_intensity": null, "raman_active": true, "kinetic_energy": "O 72%, V 28%", "motion": "stretches V–O antisymmetrically"}, {"frequency_cm-1": 813, "symmetry": "Au", "relative_intensity": 100, "raman_active": false, "kinetic_energy": "O 72%, V 28%", "motion": "stretches V–O antisymmetrically"}, {"frequency_cm-1": 821, "symmetry": "Ag", "relative_intensity": null, "raman_active": true, "kinetic_energy": "O 77%, V 23%", "motion": "stretches V–O"}, {"frequency_cm-1": 908, "symmetry": "Au", "relative_intensity": 33, "raman_active": false, "kinetic_energy": "O 92%", "motion": "stretches V–O"}, {"frequency_cm-1": 913, "symmetry": "Ag", "relative_intensity": null, "raman_active": true, "kinetic_energy": "O 89%", "motion": "stretches V–O"}]}, "ground_state": {"method": "r²SCAN", "program": "dft", "energy_above_hull_meV_per_atom": 0, "magnetic_order": "antiferromagnetic"}, "notes_on_the_results": {"notes": ["The second strongest line, at 787 cm⁻¹, is 91% as strong as the strongest, so a small error could make them change places.", "The Born charges, as means over directions and each element's atoms, are 4.62 for Bi, 1.90 for Cu, 4.05 for V and −2.31 for O. A line's dipole needn't follow from the mean Born charges, since their principal values run from 3.65 to 5.33 for Bi, from 1.00 to 2.51 for Cu, from 3.18 to 4.97 for V and from −5.05 to −0.91 for O.", "The lowest vibration at Γ, at 24i cm⁻¹, is too near zero to tell whether the crystal would distort.", "The remaining notes are on the crystal's structure and ground state.", "Without a U, the gap in r²SCAN of a compound with moments on an open d shell can be several times too narrow."]}, "run_times": {"this_property": ["r²SCAN finite-difference Γ-point phonons with their ground state (46 atoms, 48 k-points, spin-polarised): 7.8 h on 16 vCPUs (AMD EPYC).", "r²SCAN single point with Berry-phase polarisation, 70 runs (46 atoms, 100 k-points, spin-polarised): 12 to 42 min each on 16 vCPUs, summing to 26 h.", "HSE06 single point (46 atoms, 18 k-points, spin-polarised): 2.9 min on 16 vCPUs (AMD EPYC).", "HSE06 DFPT permittivity and Born charges with their ground state (46 atoms, 18 k-points, spin-polarised): 8.8 h on 32 vCPUs (AMD EPYC).", "Together these used 829 vCPU-hours."]}}